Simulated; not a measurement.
{"formula": "Sr3CuFe2O8", "space_group": "Pmm2", "property": "phonon spectrum", "method": {"name": "harmonic phonons by finite displacements in r²SCAN+U", "program": "The DFT code for the forces and phonopy 4.13 for the interpolation, with our own scripts for the force constants and sums", "known_error": "In our tests on crystals that r²SCAN makes magnetic metals, the highest optical frequency at Γ, without any longitudinal shift, was typically 4% from the measured one and at worst 19% (12 crystals), but it gave a stable ferromagnet (hcp Co) a large imaginary mode in two programs."}, "notes": ["The force constants are from frozen waves at 8 distinct wavevectors, on a superlattice that is at least 7 Å across. The softest waves were calculated again with more k-points.", "The electrons are smeared by 0.15 eV, which weakens any anomaly that comes from the Fermi surface.", "On a superlattice under 10 Å across the displacements may be off by 5% or more, since it has few of the long waves on which they rest.", "The sums over the modes are given whether or not the crystal survives to each temperature, and leave out anharmonicity, thermal expansion, the electrons' part and the spins' part.", "The k-points can move a metal's low modes far: in our tests a denser mesh raised one by half in one metal, and made a large imaginary one real in another.", "An instability that the Fermi surface causes between the calculated wavevectors could be missed, as could a weak one to a uniform strain.", "The Debye temperature is that of a Debye spectrum with the same mean frequency, and can lie far from the usual one, which rests on the sound waves.", "The dispersion's lines are in the reciprocal axes of the conventional cell, and run from Γ up to the wave that doubles the primitive cell. A point with * is interpolated, which is least sure for the lowest branches, and can make a real mode imaginary. On a superlattice under 10 Å across, a low mode with * can be off by half or more, as one was in our test of HfVGe.", "Wavevectors q are in the reciprocal axes of the conventional cell.", "The remaining notes are on the crystal's structure and ground state.", "r²SCAN binds monovalent Cu in oxides too weakly against divalent Cu and the metal, by about 0.1 eV for each Cu atom in our test against measurement. So it makes Cu₂O unstable against CuO and Cu, though the real one is stable.", "r²SCAN+U can choose the wrong magnetic order, or give one to a crystal that really has none."], "caution": "Some of these results are doubtful; see the notes after them.", "structure": {"cell": {"a": 3.84, "b": 11.77, "c": 3.764}, "sites": [["Sr", "1a", 0, 0, 0], ["Sr", "2g", 0, 0.3271, 0.0011], ["Cu", "1d", 0.5, 0.5, 0.507], ["Fe", "2h", 0.5, 0.1663, 0.5], ["O", "1b", 0, 0.5, 0.537], ["O", "1c", 0.5, 0, 0.4997], ["O", "2g", 0, 0.1684, 0.5011], ["O", "2h", 0.5, 0.1715, 0.9999], ["O", "2h", 0.5, 0.3431, 0.4946]], "relaxed_in": "r²SCAN+U (U = 2.5 eV on Fe)", "starting_structure": "a calculated one, made by putting other elements into a structure from the Materials Project or the Crystallography Open Database and relaxing it with the learned potential PET-OMat"}, "values": {"has_imaginary_modes": false, "highest_frequency_cm-1": 611, "optical_frequencies_at_gamma_cm-1": [58, 77, 95, 106, 110, 142, 151, 157, 157, 163, 172, 173, 174, 177, 197, 212, 232, 250, 274, 279, 283, 286, 287, 288, 288, 293, 317, 320, 323, 329, 403, 510, 513, 525, 552, 560, 582, 605, 611], "frequencies_at_zone_boundary_cm-1": {"q = (0, 1/2, 0)": [29, 48, 54, 62, 68, 89, 92, 112, 117, 154, 156, 162, 167, 171, 175, 177, 185, 187, 212, 236, 250, 274, 280, 285, 285, 286, 288, 291, 300, 316, 319, 322, 336, 396, 504, 511, 538, 552, 560, 578, 605, 611], "q = (1/2, 1/2, 1/2)": [65, 76, 93, 101, 118, 129, 133, 137, 141, 144, 151, 153, 154, 158, 197, 199, 206, 206, 222, 241, 244, 269, 301, 303, 328, 343, 347, 357, 380, 381, 392, 404, 413, 420, 426, 439, 444, 451, 469, 530, 558, 579], "q = (1/2, 0, 1/2)": [76, 91, 92, 100, 119, 126, 136, 141, 142, 148, 149, 150, 151, 159, 179, 184, 190, 201, 209, 261, 264, 279, 303, 317, 326, 327, 347, 366, 381, 381, 390, 403, 413, 422, 426, 438, 444, 452, 487, 519, 535, 582], "q = (1/2, 0, 0)": [81, 93, 108, 116, 116, 122, 124, 125, 137, 146, 156, 172, 177, 182, 192, 200, 233, 247, 247, 259, 267, 280, 288, 292, 292, 307, 320, 325, 329, 343, 352, 387, 400, 424, 441, 452, 474, 497, 531, 566, 586, 593], "q = (1/2, 1/2, 0)": [83, 87, 108, 116, 119, 120, 123, 125, 128, 149, 157, 161, 175, 206, 206, 206, 216, 240, 242, 259, 267, 288, 289, 290, 300, 307, 320, 323, 325, 345, 352, 380, 406, 428, 439, 453, 475, 512, 541, 563, 587, 592], "q = (0, 0, 1/2)": [97, 113, 116, 116, 119, 121, 121, 129, 133, 133, 150, 150, 172, 195, 196, 199, 203, 206, 254, 279, 297, 299, 304, 305, 305, 311, 312, 315, 333, 340, 351, 397, 415, 447, 465, 470, 507, 513, 517, 524, 536, 578], "q = (0, 1/2, 1/2)": [110, 113, 114, 116, 119, 121, 122, 123, 136, 136, 142, 145, 168, 174, 190, 209, 210, 245, 246, 279, 288, 293, 299, 307, 309, 312, 314, 315, 331, 337, 361, 401, 412, 448, 458, 470, 506, 524, 527, 529, 535, 577]}, "dispersion_cm-1": {"(ζ, 0, 0)": {"ζ = 0": [0, 0, 0, 58, 77, 95, 106, 110, 142, 151, 157, 157, 163, 172, 173, 174, 177, 197, 212, 232, 250, 274, 279, 283, 286, 287, 288, 288, 293, 317, 320, 323, 329, 403, 510, 513, 525, 552, 561, 582, 605, 611], "ζ = 1/4*": [67, 80, 81, 88, 98, 106, 113, 126, 140, 146, 155, 167, 178, 182, 188, 205, 211, 227, 228, 239, 242, 251, 254, 278, 293, 297, 316, 318, 322, 343, 343, 368, 390, 412, 447, 478, 508, 525, 534, 576, 596, 602], "ζ = 1/2": [81, 93, 108, 116, 116, 122, 124, 125, 137, 146, 156, 172, 177, 182, 192, 200, 233, 247, 247, 259, 267, 280, 288, 292, 292, 307, 320, 325, 329, 343, 352, 387, 400, 424, 441, 452, 474, 497, 531, 566, 586, 593]}, "(0, ζ, 0)": {"ζ = 0": [0, 0, 0, 58, 77, 95, 106, 110, 142, 151, 157, 157, 163, 172, 173, 174, 177, 197, 212, 232, 250, 274, 279, 283, 286, 287, 288, 288, 293, 317, 320, 323, 329, 403, 510, 513, 525, 552, 561, 582, 605, 611], "ζ = 1/4*": [18, 30, 40, 58, 75, 82, 111, 113, 123, 154, 156, 161, 164, 171, 174, 175, 180, 194, 212, 234, 250, 274, 281, 283, 285, 287, 287, 288, 297, 317, 319, 323, 332, 400, 508, 511, 532, 552, 560, 580, 605, 611], "ζ = 1/2": [29, 48, 54, 62, 68, 89, 92, 112, 117, 154, 156, 162, 167, 171, 175, 177, 185, 187, 212, 236, 250, 274, 280, 285, 285, 286, 288, 291, 300, 316, 319, 322, 336, 396, 504, 511, 538, 552, 560, 578, 605, 611]}, "(0, 0, ζ)": {"ζ = 0": [0, 0, 0, 58, 77, 95, 106, 110, 142, 151, 157, 157, 163, 172, 173, 174, 177, 197, 212, 232, 250, 274, 279, 283, 286, 287, 288, 288, 293, 317, 320, 323, 329, 403, 510, 513, 525, 552, 561, 582, 605, 611], "ζ = 1/4*": [72, 80, 85, 100, 102, 110, 112, 124, 134, 146, 151, 162, 166, 183, 191, 191, 198, 199, 234, 243, 250, 275, 284, 291, 296, 298, 301, 304, 327, 328, 341, 387, 390, 414, 469, 509, 512, 539, 549, 553, 559, 588], "ζ = 1/2": [97, 113, 116, 116, 119, 121, 121, 129, 133, 133, 150, 150, 172, 195, 196, 199, 203, 206, 254, 279, 297, 299, 304, 305, 305, 311, 312, 315, 333, 340, 351, 397, 415, 447, 465, 470, 507, 513, 517, 524, 536, 578]}}, "density_of_states": {"bin_width_cm-1": 40, "percent_of_modes": [0, 2, 11, 14, 10, 8, 7, 9, 8, 6, 5, 4, 4, 5, 4, 0]}, "mean_frequency_cm-1": 282, "mean_frequency_by_element_cm-1": {"Sr": 136, "Cu": 235, "Fe": 282, "O": 343}, "debye_temperature_of_the_mean_frequency_K": 542, "widest_gap_cm-1": 0, "zero_point_energy_meV_per_atom": 52.5, "vibrational_free_energy_meV_per_atom": {"50 K": 52, "100 K": 51, "200 K": 39, "298 K": 20, "600 K": -80, "1000 K": -269}, "vibrational_entropy_J_per_K_mol_atoms": {"50 K": 1.4, "100 K": 5.8, "200 K": 15.4, "298 K": 23.2, "600 K": 39.0, "1000 K": 51.4}, "isochoric_heat_capacity_J_per_K_mol_atoms": {"50 K": 3.5, "100 K": 9.9, "200 K": 17.6, "298 K": 20.9, "600 K": 23.8, "1000 K": 24.5}, "isochoric_specific_heat_at_298_K_J_per_g_K": 0.518, "mean_on_site_force_constant_N_per_m": {"Sr": 105, "Cu": 263, "Fe": 297, "O": 130}, "rms_displacement_along_one_axis_at_298_K_Å": {"Sr": 0.079, "Cu": 0.069, "Fe": 0.061, "O": 0.1}, "rms_displacement_along_one_axis_at_0_K_Å": {"Sr": 0.039, "Cu": 0.038, "Fe": 0.036, "O": 0.063}, "rms_displacement_by_axis_at_298_K_Å": {"Sr": {"a": 0.077, "b": 0.079, "c": 0.081}, "Cu": {"a": 0.063, "b": 0.06, "c": 0.082}, "Fe": {"a": 0.057, "b": 0.068, "c": 0.057}, "O": {"a": 0.089, "b": 0.094, "c": 0.114}}}, "ground_state": {"method": "r²SCAN+U", "program": "dft", "energy_above_hull_meV_per_atom": 22, "magnetic_order": "antiferromagnetic"}, "notes_on_the_results": {"notes": ["The zone's boundary is listed only where a wave doubles the cell. The softest mode there has 52% of its kinetic energy on Sr, 25% on O and 24% on Fe, and moves the atoms mostly along c.", "The spectrum has no gap wider than 6 cm⁻¹.", "It's calculated as a metal, without LO–TO splitting, so if the real crystal has a gap, the top of each band of modes may be too low.", "The forces are those of its calculated antiferromagnetic order at 0 K.", "The remaining notes are on the crystal's structure and ground state.", "Against the structure on which the magnetic orders were first compared, the lowest one's relaxation strains the crystal by up to 1.4% and shifts atoms by up to 0.13 Å.", "The crystal comes out as a metal with its U, which suits insulators: a U favours moments, and an order of charges or orbitals that would open a gap can be missed."]}, "run_times": {"this_property": ["r²SCAN+U single point, 143 runs (spin-polarised): from 25 s (14 atoms, 256 k-points) to 3.9 min (28 atoms, 384 k-points) on 16 vCPUs (AMD EPYC), summing to 3.3 h.", "phonopy, phonon spectrum and thermal properties from given force constants (14 atoms): 1 s on 4 vCPUs (AMD EPYC).", "phonopy, phonon density of states from given force constants (14 atoms): 2 s on 4 vCPUs (AMD EPYC).", "phonopy, phonon dispersion from given force constants (14 atoms): 3 s on 4 vCPUs (AMD EPYC).", "Together these used 52 vCPU-hours."]}}